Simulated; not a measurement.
{"formula": "C6H4Cl2MnN2", "space_group": "P2_1/c", "property": "effective masses", "method": {"name": "r²SCAN+rVV10 without spin–orbit coupling or phonons, as the bare bands' conductivity masses, averaged over each edge's carriers at 300 K", "program": "The DFT code and BoltzTraP2 26.3.1", "known_error": "We have no test on magnets or on bands as narrow as its holes', whose masses depend strongly on the functional, and whose real carriers often hop as small polarons."}, "notes": ["A carrier's mass is the harmonic mean over directions.", "The distance to the next band is the least at one k-point, among the states within 0.1 eV of the edge.", "The moments are held in their order, which a real crystal may have lost at 300 K. Another order, even of nearly the same energy, can halve or double a heavy mass.", "Values are capped at 50 mₑ. A heavier mass is only rough, and the interpolation's noise can make it far too light.", "The remaining notes are on the crystal's structure and ground state.", "Without a U, the gap in r²SCAN+rVV10 of a compound with moments on an open d shell can be several times too narrow.", "r²SCAN+rVV10 can choose the wrong magnetic order, or give one to a crystal that really has none."], "caution": "Some of these results are doubtful; see the notes after them.", "structure": {"cell": {"a": 3.621, "b": 14.496, "c": 16.369, "beta": 92.72}, "sites": [["Mn", "4e", 0.2423, 0.1132, 0.4773], ["C", "4e", 0.217, 0.2077, 0.8749], ["C", "4e", 0.2399, 0.0513, 0.8207], ["C", "4e", 0.2544, 0.1484, 0.8086], ["C", "4e", 0.2715, 0.1652, 0.2917], ["C", "4e", 0.3072, 0.1858, 0.7312], ["C", "4e", 0.3136, 0.2194, 0.223], ["N", "4e", 0.2272, 0.5276, 0.3306], ["N", "4e", 0.2278, 0.2008, 0.3663], ["H", "4e", 0.1796, 0.1813, 0.9359], ["H", "4e", 0.2745, 0.0907, 0.2874], ["H", "4e", 0.3407, 0.1409, 0.6792], ["H", "4e", 0.352, 0.187, 0.1645], ["Cl", "4e", 0.2434, 0.7029, 0.9586], ["Cl", "4e", 0.266, 0.5103, 0.0901]], "relaxed_in": "r²SCAN+rVV10", "starting_structure": "a measured one from the Crystallography Open Database"}, "values": {"electron_mass_mₑ": 2.7, "electron_masses_by_direction_mₑ": {"at 2° from the normal to the bc plane": 1.6, "at 2° from c": 2.9, "along b": 6.7}, "electron_density_of_states_mass_mₑ": 2.8, "effective_density_of_conduction_states_at_300_K_per_cm3": 1.2e+20, "distance_to_the_next_conduction_band_of_its_spin_eV": 0.0, "hole_mass_mₑ": 15, "hole_masses_by_direction_mₑ": {"along a": 5.2, "along b": "over 50", "normal to the ab plane": "over 50"}, "hole_density_of_states_mass_mₑ": 12, "effective_density_of_valence_states_at_300_K_per_cm3": 1e+21, "distance_to_the_next_valence_band_of_its_spin_eV": 0.0}, "ground_state": {"method": "r²SCAN+rVV10", "program": "dft", "energy_above_hull_meV_per_atom": 253, "magnetic_order": "antiferromagnetic"}, "notes_on_the_results": {"notes": ["Holes: 5.19 mₑ along a, 1300 along b and 1300 normal to the ab plane, with a harmonic mean of 15.4. Their density-of-states mass, with all bands and valleys, is 11.9 mₑ. At the edge's own wavevector, the next band of its spin lies 0.01 eV lower. Among the states within 0.1 eV of the edge, that vertical distance falls to zero.", "The gap of these bands, 2.05 eV, is well under HSE06's, 3.42, so their edges may be other states than the real ones, or have other shapes.", "The magnetic cell is twice as large as the crystal's primitive cell. That folds the bands, so the next band can be the same one, brought from another wavevector.", "The remaining notes are on the crystal's structure and ground state.", "The crystal's relaxation began in space group Pnma with 60 atoms in the primitive cell, and didn't keep that symmetry."]}, "run_times": {"this_property": ["r²SCAN+rVV10 single point with band energies, 7 runs (120 atoms, 24 k-points, spin-polarised): from 1.7 min (bands at 16 k-points) to 10 min (bands at 160 k-points) on 16 vCPUs (AMD EPYC), summing to 50 min.", "BoltzTraP2, band interpolation and Boltzmann transport (120 atoms, 32 bands, 199 irreducible k-points): 4 s on 4 vCPUs (Intel Xeon).", "Together these used 13 vCPU-hours."]}}